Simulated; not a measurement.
{"formula": "Co(BF4)F", "space_group": "C2/c", "property": "refractive index and optical absorption", "method": {"name": "r²SCAN+U by independent particles, moved to HSE06's gap, without excitons, local fields, phonons or spin–orbit coupling", "program": "dft", "known_error": "We have no test on magnets, and in our tests on 54 other crystals with direct gaps over 1.2 eV, it missed the refractive index measured below the gap by 3% on average."}, "notes": ["In a magnet one shift for all transitions is crude, and those within an ion's own shell, which colour many such crystals, are missing.", "The onsets share the error of HSE06's gap. In our tests on 44 magnetic insulators of 3d metals, HSE06 missed the measured gap, mostly an edge of absorption, by 0.7 eV on average, and was usually too wide.", "The remaining notes are on the crystal's structure and ground state.", "In our tests on five chlorides and bromides, the gap in r²SCAN with a U was up to 1.5 eV too narrow. We have tested no fluoride, whose gap may be several eV too narrow.", "r²SCAN+U can choose the wrong magnetic order, or give one to a crystal that really has none."], "caution": "Some of these results are doubtful; see the notes after them.", "values": {"refractive_index_at_long_wavelengths": 1.38, "electronic_permittivity": 1.92, "refractive_index_at_589_nm": 1.39, "refractive_index_at_589_nm_by_polarisation": {"perpendicular to the bc plane": 1.38, "along b": 1.38, "along c": 1.41}, "birefringence_at_long_wavelengths": 0.036, "birefringence_at_589_nm": 0.039, "abbe_number": 93, "onset_of_direct_absorption_at_1_per_μm_eV": 6.05, "onset_above_band_gap_eV": 1.03, "onset_of_direct_absorption_at_10_per_μm_eV": 6.51, "direct_absorption_at_589_nm_per_μm": 0, "efficiency_of_an_ideal_solar_cell_0.5_μm_thick_by_direct_absorption_percent": 0.0}, "structure": {"cell": {"a": 6.788, "b": 8.25, "c": 7.151, "beta": 116.93}, "sites": [["Co", "4a", 0, 0, 0], ["B", "4e", 0, 0.3279, 0.25], ["F", "4e", 0, 0.9159, 0.25], ["F", "8f", 0.0903, 0.2302, 0.1478], ["F", "8f", 0.1658, 0.4259, 0.3982]], "relaxed_in": "r²SCAN+U (U = 2.3 eV on Co)", "starting_structure": "a guess, made by putting other elements into another crystal's structure, and relaxing or resizing it with learned potentials"}, "ground_state": {"method": "r²SCAN+U", "program": "dft", "energy_above_hull_meV_per_atom": 0, "magnetic_order": "antiferromagnetic"}, "notes_on_the_results": {"notes": ["Every transition is moved up by 1.30 eV, which makes the least direct gap 5.04 eV, as in HSE06. That is also its band gap, to within 0.02 eV.", "The transition across r²SCAN+U's least direct gap is forbidden or nearly so: its Kane energy 2|p|²/m is under 0.01 eV. No transition at that point up to 3.0 eV higher has a mean Kane energy of 1 eV.", "Direct absorption that is under 1 per μm, but can still matter in a thick piece, begins at the least direct gap of 5.04 eV.", "Some polarisation reaches 1 per μm at 6.04 eV, but from 6.76 to 7.10 eV none does, and only at 8.25 eV do they all. The first polarisation lies at 11° from c and the last along b, 90° apart. In between, the strongest absorption falls back to 0.00 per μm, at 6.87 eV.", "Up to 12 eV, the mean ε₂, smoothed, has 6 peaks, of which the lowest in energy and the most prominent are 0.21 at 6.5 eV, 0.51 at 7.8 eV, 0.63 at 9.7 eV and 0.73 at 10.4 eV.", "A weaker band lies below the main absorption, and the onset at 1 per μm may be either's."]}, "run_times": {"this_property": ["HSE06 single point with band energies (28 atoms, 20 k-points, bands at 8 k-points, spin-polarised): 78 s on 16 vCPUs (AMD EPYC).", "r²SCAN+U single point with independent-particle optics, 2 runs (28 atoms, 120 k-points, spin-polarised): 59 s (1 k-point for the optics, 67 empty bands) and 17 min (99 empty bands) on 16 vCPUs (AMD EPYC).", "Together these used 5.3 vCPU-hours."]}}